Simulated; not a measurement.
{"formula": "Ba2Pd6PtGe", "space_group": "C2/m", "property": "relaxed structure and formation energy", "method": {"name": "r²SCAN", "program": "dft", "known_error": "On alloys and other crystals with few anions or none in our tests, it missed measured formation enthalpies by 0.05 eV per atom and volumes by 1.5% on average. Its competing phases and elements may have used any of our builds. Put on one zero, their energies agreed within 0.13 meV per atom in nine of ten, but about one magnetic run in fifty ended in another state."}, "notes": ["A learned potential took the relaxation's first steps, and DFT finished it. No distortion of lower symmetry was looked for, except any that an order of spins or orbitals brings, so the crystal may be unstable against one.", "The values with spin–orbit coupling rest on a further run, with no atom moved. All the others leave it out.", "The hull is built from a list of measured and predicted phases of these elements, in the same method. Most of those were relaxed by a learned potential and then loosely by DFT, which in a few left the potential's cell as it was.", "In our tests the cohesive energies of 22 transition metals missed by 0.4 eV per atom on average, and a compound carries its elements' errors in proportion.", "The states at the Fermi level are averaged over about 0.1 eV.", "A label such as Pd1 counts that element's sites, in the structure's order.", "The formation energy is relative to bcc Ba, fcc Pd (ferromagnetic in r²SCAN, unlike the real metal; the moments lower that metal by about 10 meV per Pd atom), fcc Pt and diamond Ge.", "Our list of phases has no other structure of this formula, so none was compared."], "structure": {"cell": {"a": 12.128, "b": 5.505, "c": 8.631, "beta": 130.93}, "sites": [["Ba", "4i", 0.2676, 0, 0.8131], ["Pd", "4i", 0.2522, 0, 0.3975], ["Pd", "8j", 0.0149, 0.2488, 0.2795], ["Pt", "2a", 0, 0, 0], ["Ge", "2d", 0, 0.5, 0.5]], "relaxed_in": "r²SCAN", "before_relaxation": {"source": "a calculated one from the Alexandria database", "space_group": "C2/m", "cell": {"a": 12.23, "b": 5.584, "c": 8.686, "beta": 130.7}, "sites": [["Ba", "4i", 0.2686, 0, 0.8129], ["Pd", "4i", 0.2522, 0, 0.3972], ["Pd", "8j", 0.0153, 0.2489, 0.2798], ["Pt", "2a", 0, 0, 0], ["Ge", "2d", 0, 0.5, 0.5]]}}, "values": {"formation_energy_eV_per_atom": -0.557, "energy_above_hull_meV_per_atom": 48, "cohesive_energy_eV_per_atom": 4.38, "band_gap_eV": 0.0, "states_at_fermi_level_per_eV_per_atom": 0.29, "unenhanced_sommerfeld_coefficient_mJ_per_K2_per_mol_of_atoms": 0.68, "density_g_per_cm3": 9.01, "volume_Å3_per_atom": 21.77, "magnetic_order": "none", "formation_energy_with_spin_orbit_eV_per_atom": -0.547, "band_gap_with_spin_orbit_eV": 0.0, "states_at_fermi_level_with_spin_orbit_per_eV_per_atom": 0.3, "dimensions_of_bonding": 3, "is_polar": false, "nearest_neighbours_Å": {"Pd–Ge": 2.45, "Pd–Pt": 2.68, "Ba–Pd": 3.22}, "neighbours": {"Ba": "11 Pd at 3.22 to 3.74 Å, 2 Pt at 3.49 Å and 2 Ge at 3.73 Å", "Pd1": "1 Ge at 2.52 Å, 4 Pd at 2.71 Å, 1 Pt at 2.72 Å and 3 Ba (2 at 3.22 and 1 at 3.47 Å) [2 more Pd at 3.29 Å]", "Pd2": "1 Ge at 2.45 Å, 1 Pt at 2.68 Å, 4 Pd (2 at 2.71, 1 at 2.74 and 1 at 2.77 Å) and 4 Ba at 3.27 to 3.74 Å", "Pt": "6 Pd (4 at 2.68 and 2 at 2.72 Å) and 4 Ba at 3.49 Å", "Ge": "6 Pd (4 at 2.45 and 2 at 2.52 Å)"}, "lowest_mixture_of_other_formulas": [{"formula": "Ba2Pd3Pt", "space_group": "R-3m", "share_of_atoms": 0.6, "formation_energy_eV_per_atom": -0.714, "structure_is_from": "our own calculations"}, {"formula": "Pd3Ge", "space_group": "Pnma", "share_of_atoms": 0.4, "formation_energy_eV_per_atom": -0.439, "structure_is_by_analogy": true}], "energy_above_that_mixture_meV_per_atom": 48}, "notes_on_the_results": {"notes": ["No lower state came from starting with parallel spins.", "Its electrons could fill whole bands, but these overlap the next by at least 0.75 eV."]}, "run_times": {"relaxation_and_ground_state": ["The learned potential PET-MAD, first guess at the structure, which DFT may not use (10 atoms): 9 s on 4 vCPUs (AMD EPYC).", "r²SCAN single point, 2 runs (10 atoms): 14 s (160 k-points, light settings) and 16 s (45 k-points, spin-polarised) on 4 vCPUs (AMD EPYC).", "r²SCAN single point, 3 runs (10 atoms): from 8 s (160 k-points, spin-polarised, light settings) to 14 s (486 k-points) on 16 vCPUs (AMD EPYC), summing to 34 s.", "r²SCAN relaxation (10 atoms, 180 k-points, 5 steps): 15 s on 16 vCPUs (AMD EPYC).", "r²SCAN single point with band energies (10 atoms, 240 k-points, bands at 300 k-points): 27 s on 16 vCPUs (AMD EPYC).", "r²SCAN single point with density of states (10 atoms, 108 k-points, 864-point k-mesh for the density of states): 25 s on 16 vCPUs (AMD EPYC).", "r²SCAN+SOC single point with density of states (10 atoms, 108 k-points, 864-point k-mesh for the density of states): 54 s on 16 vCPUs (AMD EPYC).", "Together these used 44 vCPU-minutes."]}}